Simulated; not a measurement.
{"formula": "BiSc3N2", "space_group": "P6_3/mmc", "property": "optical response and colour of a metal", "method": {"name": "r²SCAN", "program": "dft", "known_error": "In our tests on 21 metals, its reflectance near 633 nm missed the measured one by 4 percentage points in the median, but by 19 to 28 in copper, TiN and AuAl₂, and in an earlier test by 38 in VN."}, "notes": ["The spectrum is that of independent particles, without local fields or spin–orbit coupling. The free electrons' damping isn't calculated, but taken as 0.1 eV. The transitions between bands are smeared by 0.1 eV, and their lifetimes, which would smooth peaks and dips, are left out.", "A reflectance is a flat surface's at normal incidence, and the colour is that of its mirror reflection in daylight. They and ε are means over polarisations. The film is free-standing and has that mean ε, and the sunlight is AM1.5G. The sphere is far smaller than the wavelength, and a value for a range is a mean over photon energy. The dip is the lowest clear local minimum from 390 to 750 nm, and its place is only rough.", "The lowest plasmon is taken as the first energy at which ε₁ rises through zero with an ε₂ under 2, or under 5 if that zero is sharp. The strongest peak of energy loss can lie far higher."], "values": {"unscreened_plasma_energy_of_free_electrons_eV": 4.81, "least_unscreened_plasma_energy_over_polarisations_eV": 2.6, "polarisation_of_plasmon_and_onset": "across c", "lowest_plasmon_eV": 6.46, "interband_onset_eV": null, "reflectance_percent": {"450 nm": 36, "550 nm": 53, "633 nm": 57, "650 nm": 59}, "permittivity_at_633_nm": {"ε1": -4.0, "ε2": 9.2}, "dip_in_reflectance": {"wavelength_nm": 420, "reflectance_percent": 29}, "interband_ε2": {"0.5 eV": 36, "0.75 eV": 36, "1 eV": 36, "1.25 eV": 25, "1.5 eV": 17, "2 eV": 9.2, "3 eV": 5.4, "5 eV": 11}, "plasmonic_quality_−ε1/ε2_at_633_nm": 0.44, "colour_CIELAB": {"L*": 77, "a*": -2, "b*": 18, "C*": 18}, "sunlight_absorbed_by_an_opaque_piece_percent": 41, "daylight_through_a_10_nm_film_percent": 43, "width_of_hyperbolic_range_eV": 0.0, "absorption_of_a_small_sphere_in_water_um2_per_um3": {"400 to 700 nm": 27, "700 to 1350 nm": 5.8}, "mean_interband_ε2_from_800_to_2500_nm": 31}, "structure": {"cell": {"a": 3.321, "c": 19.421}, "sites": [["Bi", "2b", 0, 0, 0.25], ["Sc", "2a", 0, 0, 0], ["Sc", "4f", "1/3", "2/3", 0.1237], ["N", "4f", "1/3", "2/3", 0.5686]], "relaxed_in": "r²SCAN", "starting_structure": "a calculated one from the Open Quantum Materials Database"}, "ground_state": {"method": "r²SCAN", "program": "dft", "energy_above_hull_meV_per_atom": 160, "magnetic_order": "none"}, "notes_on_the_results": {"notes": ["The free electrons' plasma energy is 4.81 eV (5.6 across c and 2.6 along c). The plasmon is given for light polarised across c, where the crystal conducts best. That polarisation's ε₁ first rises through zero at 2.93 eV, but with an ε₂ of 5.5 that is too damped to count as a plasmon. The lowest zero that is sharp, or has little loss, is the plasmon at 6.46 eV. By axis, the lowest plasmons are: 6.46 eV (a zero at 2.93 eV is too damped) across c and none under 8 eV (a zero at 0.42 eV is too damped) along c.", "Up to 8 eV, the mean ε₂ of the transitions between bands has a local peak of 12 at 5.1 eV. For light polarised across c, the ε₂ of the transitions between bands is already over 1 at 0.3 eV, the lowest energy that is looked at, so no onset is given. A clear window, in which it stays under 1 just above the plasmon, is looked for only where the plasmon lies under 5 eV.", "At 633 nm, by axis, ε is −8.9 + 8.5i across c and 5.7 + 11i along c. Depending on the polarisation, it reflects 67% across c and 37% along c, a contrast of 30 points.", "Between 0.5 and 5 eV, a small sphere of it in water absorbs with its most prominent peak at 2.74 eV, where its cross-section for each volume is 38 μm² per μm³ and ε is −2.0 + 5.6i for the polarisation that absorbs most. By 5 eV that cross-section has risen further, to 48. The sphere's plasmon needs ε₁ near −3.5 and a small ε₂.", "From 5.10 eV to 6.06 eV, ε₁ is negative for one polarisation and positive for another, and that is the widest of several such stretches. But to count as hyperbolic it has to be larger in size than ε₂ in both, and no such range is 0.05 eV wide. Within that stretch it comes nearest at 5.88 eV, where ε is 0.81 + 6.3i across c and −1.2 + 7.1i along c."]}, "run_times": {"this_property": ["r²SCAN single point with independent-particle optics (12 atoms, 507 k-points, 147 bands, k·p interpolation between the k-points): 1.7 min on 4 vCPUs (Intel Xeon)."]}}